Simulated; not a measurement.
{"material": "amorphous Si₈₁Ca₁₉ oxynitride with 14% N", "nominal_atomic_percent": {"Ca": 7.06, "N": 8.8, "O": 54.05, "Si": 30.09}, "how_its_cells_were_made": "The learned potential PET-MAD-S 1.6 cooled 6 melts of about 99 atoms (starting temperature 4100 to 4400 K) at 91 to 98 K/ps, with its pressure corrected to DFT's, to 45% of their starting temperature, and then to 300 K in a few ps. VASP, in r²SCAN+rVV10 without spin, then relaxed each glass's atoms and volume at 0 K. Springs kept the hot anions from pairing. So fast a quench leaves more disorder than a real glass has, and the composition may really crystallise or unmix.", "cell": "Number 4 of 6. One cell's values scatter about the glass's.", "atoms_in_the_cell": {"Ca": 7, "N": 8, "O": 53, "Si": 29}, "structure": {"method": "A learned potential's quench, last relaxed in r²SCAN+rVV10 by our DFT code.", "cubic_cell_side_angstrom": 11.083, "positions_angstrom": {"Ca": [[8.72, 10.86, 2.0], [9.31, 10.26, 9.59], [1.85, 8.8, 3.01], [5.73, 8.04, 4.49], [11.04, 10.73, 5.88], [3.0, 7.73, 10.22], [5.57, 10.15, 8.13]], "N": [[4.5, 0.05, 1.1], [10.88, 10.34, 0.64], [4.84, 0.86, 9.45], [4.16, 10.29, 3.43], [6.24, 5.98, 5.2], [4.21, 9.34, 6.16], [2.3, 0.04, 10.44], [4.39, 1.17, 5.53]], "O": [[5.64, 6.16, 2.17], [2.58, 3.76, 10.72], [0.96, 8.94, 9.66], [0.19, 0.18, 8.9], [4.18, 5.0, 6.59], [10.83, 4.17, 5.72], [5.96, 3.35, 5.64], [9.29, 1.6, 8.85], [3.27, 1.88, 3.17], [1.62, 4.88, 7.36], [1.61, 5.75, 4.9], [8.18, 0.51, 10.99], [0.03, 7.76, 3.89], [0.87, 1.9, 0.68], [2.51, 7.42, 7.77], [1.54, 8.13, 0.92], [9.1, 4.74, 1.78], [4.17, 5.47, 9.54], [4.77, 4.02, 0.98], [2.13, 10.04, 7.66], [8.73, 4.66, 4.23], [0.56, 2.79, 9.29], [1.94, 11.05, 2.06], [7.0, 1.02, 4.82], [2.26, 0.25, 4.98], [8.82, 2.54, 5.75], [0.22, 4.38, 0.35], [6.77, 3.79, 2.58], [4.96, 3.37, 8.39], [9.16, 7.32, 8.51], [6.73, 9.7, 2.49], [2.2, 3.12, 5.31], [4.24, 9.46, 9.83], [7.54, 9.35, 8.54], [8.71, 2.28, 3.09], [8.47, 5.07, 6.74], [3.44, 6.17, 0.78], [7.01, 2.58, 9.66], [0.46, 6.36, 9.22], [4.5, 4.41, 3.78], [0.11, 1.66, 6.84], [9.7, 9.51, 7.14], [6.27, 5.79, 7.94], [6.36, 1.36, 7.37], [9.15, 2.93, 0.02], [9.24, 5.47, 10.31], [7.66, 7.67, 6.48], [1.78, 8.48, 5.5], [3.62, 7.37, 3.35], [4.68, 8.46, 1.28], [0.13, 6.93, 6.63], [9.48, 0.19, 4.31], [10.11, 7.88, 10.89]], "Si": [[4.04, 10.97, 10.48], [5.95, 1.76, 5.84], [5.22, 9.86, 2.03], [8.56, 1.47, 4.56], [3.78, 4.78, 11.02], [9.23, 4.11, 5.67], [2.74, 8.77, 6.79], [0.34, 8.81, 0.16], [5.4, 4.56, 2.41], [9.69, 4.4, 0.34], [1.33, 4.41, 5.81], [8.35, 1.88, 10.19], [1.16, 6.38, 7.75], [4.89, 4.93, 8.09], [7.18, 6.09, 6.58], [4.27, 7.04, 1.96], [8.34, 3.87, 2.9], [5.75, 2.02, 8.8], [1.07, 3.17, 10.78], [1.14, 0.3, 0.65], [10.86, 1.69, 8.37], [1.52, 10.38, 9.13], [3.86, 10.64, 5.11], [8.54, 8.52, 7.58], [0.76, 7.16, 5.12], [2.96, 1.8, 4.8], [5.17, 4.73, 5.27], [10.01, 6.75, 9.71], [3.46, 0.44, 2.4]]}}, "density": {"method": "The volume that VASP's r²SCAN+rVV10 gave after the learned potential's quench.", "known_error": "It was 4% from the measured density (root mean square) in 45 oxide glasses and dense films.", "g_per_cm3": 2.51}, "thermal_conductivity": {"method": "Calculated by the harmonic theory of Allen and Feldman, in r²SCAN+rVV10 without spin, by our plane-wave PAW DFT code. That relaxed the cell's atoms again at its volume, to 0.003 eV/Å, and found its force constants by perturbation theory, at 500 eV and Γ. They were interpolated to 4×4×4 wavevectors, with the long-ranged forces of the Born charges. A mode's diffusivity sums its couplings to the others by the heat flux, and we gave that sum's delta function a Gaussian's standard deviation of 1.5 meV, which is four spacings of the lower half of the modes. The modes have Bose–Einstein statistics, and the structure is frozen at every temperature. Anharmonicity, the long free paths of sound waves, any electrons' heat and a film's interfaces are left out.", "known_error": "It usually reads low, and it failed its check on films. For about 55 bulk oxide glasses at room temperature, it gave a median 0.8 of the measured value, and 0.65 to 1.1 for eight in ten. About a quarter of those were measured as diffusivities, which we multiplied by our own heat capacities. For 19 oxide and nitride films the median was 0.8 too, but that range was 0.5 to 1.6, and it predicted the changes between one laboratory's films no better than assuming none. In–Zn and In–Ga–Zn oxides read 0.45 to 0.75, and no oxide of Hf or Zr could be checked. Other temperatures are nearly unchecked, and the cold values can be much lower still, as Si₃N₄'s was at 100 K.", "at_300_k_w_per_m_k": 0.801, "along_x_y_and_z_at_300_k_w_per_m_k": [0.75, 0.843, 0.812], "by_temperature_w_per_m_k": {"100 K": 0.39, "150 K": 0.547, "200 K": 0.658, "250 K": 0.74, "300 K": 0.801, "400 K": 0.887, "500 K": 0.94, "600 K": 0.975}}, "dielectric_response": {"method": "Perturbation theory in r²SCAN+rVV10 by our DFT code, on a shifted 2×2×2 mesh, with the ions' part from the harmonic modes at Γ. One soft mode can dominate that part in a cell.", "known_error": "These weren't themselves checked against measurements. In 356 oxide cells both constants were a median 2% above those of a method in VASP, whose static constant erred by about 25% against measured oxides. That one was 1.6 to 1.8 times too high for five of nine films with much La or Zr, and only 0.4 to 0.6 of the four highest measured constants, those of Nb₂O₅, SrTa₂O₆, LaLuO₃ and a bismuth borate.", "electronic_dielectric_constant": 2.51, "static_dielectric_constant": 5.58, "mean_born_charges_e": {"Ca": 2.28, "N": -2.04, "O": -1.69, "Si": 3.11}}, "run_times": ["r²SCAN+rVV10 relaxation, perturbation theory with a field and Allen–Feldman sums in our DFT code (97 atoms): 565 s on 16 vCPUs (AMD EPYC)."]}